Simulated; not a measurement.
{"formula": "Sc2Si2O7", "space_group": "Fd-3m", "property": "point defect", "of": {"defect": "interstitial O"}, "method": {"name": "HSE06 supercell at one k-point, with the atoms held where r²SCAN left them after a search in PBEsol, and corrected for its size", "program": "VASP 6.6.1, with our DFT code for the band gap and the permittivities, and pydefect 0.10.1 for the correction", "known_error": "This sort of defect wasn't checked systematically, but donors' levels deeper than 0.1 eV were 0.3 eV from measured ones on average, and anion vacancies' 0.5 eV."}, "notes": ["Charges from 0 to −2 were calculated, in a supercell of 88 atoms whose images lie 9.3 Å apart. There, at one mean-value k-point, away from Γ, VASP relaxed nine defect structures with PBEsol, and then, with r²SCAN, the best at each charge that the defect held. A relaxation stops, often at its first step in the second functional, once it is predicted to gain under 4 meV more in the first or 8 meV in the second, and that gain is counted. One that runs out of steps may have up to 50 meV left. The size correction (after Kumagai and Oba) uses a static permittivity of 23.", "Only its likeliest places were calculated, so a lower one may have been missed. Only the nearest neighbours are listed, so longer bonds may be left out.", "The remaining notes are on the crystal's structure and ground state.", "The measured crystal that matches it was made under high pressure, and may be only metastable at normal pressure.", "A real form can lie above another if it is made at high pressure or temperature. DFT can also misrank two forms, as r²SCAN puts rutile above anatase, and hcp Co above bcc.", "The gap in r²SCAN is typically 20 to 30% too narrow, by our tests."], "caution": "Some of these results are doubtful; see the notes after them.", "structure": {"origin_choice": 2, "cell": {"a": 9.286}, "sites": [["Sc", "16c", 0, 0, 0], ["Si", "16d", 0.5, 0.5, 0.5], ["O", "8a", 0.125, 0.125, 0.125], ["O", "48f", 0.4261, 0.125, 0.125]], "relaxed_in": "r²SCAN", "starting_structure": "a measured one from the Crystallography Open Database"}, "values": {"host_band_gap_eV": 5.67, "stable_charges": [0, -2], "further_charges_may_be_stable": true, "transition_levels": [{"charges": "0/-2", "above_valence_band_eV": 3.24, "below_conduction_band_eV": 2.43}]}, "ground_state": {"method": "r²SCAN", "program": "our DFT code", "energy_above_hull_meV_per_atom": 68, "magnetic_order": "none"}, "notes_on_the_results": {"notes": ["VASP then ran HSE06 on three of the defect's structures and on the perfect cell, with the atoms held. Those are the states that were stable in r²SCAN or might become so, and the hybrid hasn't tested any other charge. The valence-band top is the perfect cell's highest level, moved by r²SCAN's step from its k-point to the true top, and the gap of 5.7 eV is HSE06's by our DFT code.", "As the Fermi level rises through the gap, the defect's charge goes from 0 to −2. (0/−2) lies 3.24 eV above the valence-band top and 2.43 eV below the conduction-band bottom. It takes more than one electron at once (negative U), and there the charge −1 lies 0.14 eV higher. No positive state was found to be stable in the gap.", "Counting from the valence-band top, the study from r²SCAN's energies, in the same gap, has (0/−1) at 3.00 eV; (−1/−2) at 3.08 eV.", "At a charge of −2, it has 3 Sc at 1.96 Å and 7 O at 2.05 to 2.35 Å. At a charge of 0, it has 1 O at 1.40 Å.", "No run was made at a positive charge, since the search stops where PBEsol shows no level of the defect's own for more holes, so such a state isn't ruled out.", "HSE06 often makes so wide a gap too narrow, by a few tenths of an eV or, in the widest, by over 2 eV, so levels may lie further from one edge or both than is given, and one just inside the true gap may be missed.", "The remaining notes are on the crystal's structure and ground state.", "The crystal lies 68 meV per atom above another structure of this formula, a measured one (COD 1528085) in space group C2/m."]}, "run_times": {"this_property": ["Our DFT code, r²SCAN single point (22 atoms, 4×4×4 k-mesh): 7 s on 4 vCPUs (AMD EPYC).", "Our DFT code, HSE06 single point with band energies (22 atoms, 3×3×3 k-mesh, bands at 3 k-points): 28 s on 16 vCPUs (AMD EPYC).", "Our DFT code, r²SCAN single point with band energies (22 atoms, 5×5×5 k-mesh, bands at 4 k-points): 4 s on 4 vCPUs (Intel Xeon 6975P-C).", "Our DFT code, r²SCAN DFPT Γ-point phonons, permittivity and Born charges with their ground state (22 atoms, 4×4×4 k-mesh, further k-points of its own for the field's response): 33 s on 16 vCPUs (AMD EPYC).", "pydefect, finite-size charge corrections, 8 runs: 2 s each on 4 vCPUs (AMD EPYC), summing to 16 s.", "Its runs, timed or not, include those on the perfect crystal, and the semilocal search for the defect's structures."]}}